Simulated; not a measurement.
{"formula": "C28H30N4O2S2", "space_group": "P-1", "property": "effective masses", "method": {"name": "r²SCAN+rVV10 without spin–orbit coupling or phonons, as the bare bands' conductivity masses, averaged over each edge's carriers at 300 K", "program": "The DFT code and BoltzTraP2 26.3.1"}, "notes": ["A carrier's mass is the harmonic mean over directions.", "The distance to the next band is the least at one k-point, among the states within 0.1 eV of the edge.", "Values are capped at 50 mₑ. A heavier mass is only rough, and the interpolation's noise can make it far too light.", "Coordinates of k are in the reciprocal axes of the conventional cell."], "caution": "Some of these results are doubtful; see the notes after them.", "structure": {"cell": {"a": 7.235, "b": 9.109, "c": 9.824, "alpha": 96.84, "beta": 109.46, "gamma": 92.32}, "sites": [["C", "2i", 0.0117, 0.363, 0.1134], ["C", "2i", 0.0498, 0.502, 0.0768], ["C", "2i", 0.0636, 0.1503, 0.2539], ["C", "2i", 0.0699, 0.3042, 0.2508], ["C", "2i", 0.1184, 0.0954, 0.3861], ["C", "2i", 0.1314, 0.401, 0.3829], ["C", "2i", 0.1526, 0.6457, 0.1335], ["C", "2i", 0.1787, 0.1923, 0.5165], ["C", "2i", 0.1844, 0.3449, 0.5144], ["C", "2i", 0.3256, 0.2679, 0.9184], ["C", "2i", 0.398, 0.1, 0.1031], ["C", "2i", 0.409, 0.734, 0.6831], ["C", "2i", 0.4555, 0.6559, 0.8196], ["C", "2i", 0.4623, 0.8988, 0.7436], ["H", "2i", 0.0184, 0.0735, 0.1535], ["H", "2i", 0.1179, 0.9765, 0.3872], ["H", "2i", 0.1393, 0.5198, 0.3814], ["H", "2i", 0.1745, 0.8258, 0.0215], ["H", "2i", 0.2025, 0.1859, 0.859], ["H", "2i", 0.2239, 0.1487, 0.6194], ["H", "2i", 0.2317, 0.4204, 0.6158], ["H", "2i", 0.2557, 0.7104, 0.6129], ["H", "2i", 0.2727, 0.3783, 0.9183], ["H", "2i", 0.3242, 0.6308, 0.8478], ["H", "2i", 0.3351, 0.9535, 0.755], ["H", "2i", 0.4359, 0.2623, 0.8641], ["H", "2i", 0.4731, 0.0369, 0.3186], ["H", "2i", 0.4755, 0.4475, 0.1916], ["H", "2i", 0.4996, 0.3039, 0.3805], ["O", "2i", 0.2937, 0.993, 0.0195], ["N", "2i", 0.1065, 0.7216, 0.0134], ["N", "2i", 0.4081, 0.2368, 0.0661], ["S", "2i", 0.3022, 0.7232, 0.2975]], "relaxed_in": "r²SCAN+rVV10", "starting_structure": "a measured one from the Crystallography Open Database"}, "values": {"electron_mass_mₑ": 2.1, "electron_masses_by_direction_mₑ": {"at 13° from the normal to the ab plane": 0.79, "at 10° from a": 7.0, "at 2° from the normal to the ac plane": 26}, "electron_density_of_states_mass_mₑ": 3.3, "effective_density_of_conduction_states_at_300_K_per_cm3": 1.5e+20, "conduction_bottom_at": "zone-boundary point k = (0, 0, 0.5)", "distance_to_the_next_conduction_band_eV": 1.59, "hole_mass_mₑ": 3.2, "hole_masses_by_direction_mₑ": {"at 17° from the normal to the ab plane": 1.2, "at 17° from a": 13, "at 10° from the normal to the ac plane": "over 50"}, "hole_density_of_states_mass_mₑ": 5.5, "effective_density_of_valence_states_at_300_K_per_cm3": 3.2e+20, "valence_top_at": "zone-boundary point k = (0, 0.5, 0)", "distance_to_the_next_valence_band_eV": 0.23}, "ground_state": {"method": "r²SCAN+rVV10", "program": "dft", "energy_above_hull_meV_per_atom": 159, "magnetic_order": "none"}, "notes_on_the_results": {"notes": ["Holes, whose edge lies at the zone-boundary point k = (0, 0.5, 0): 1.18 mₑ at 17° from the normal to the ab plane, 12.8 at 17° from a and 74 at 10° from the normal to the ac plane, with a harmonic mean of 3.20. Their density-of-states mass, with all bands and valleys, is 5.47 mₑ. At the edge's own wavevector, the next band lies 0.35 eV lower. Among the states within 0.1 eV of the edge, that vertical distance falls to about 0.23 eV.", "The remaining notes are on the crystal's structure and ground state.", "Its volume ends 5% smaller than in the measured structure from which it began. The calculation leaves out thermal and zero-point expansion.", "In our tests on crystals of molecules, so narrow a gap in r²SCAN+rVV10 was typically 25 to 40% narrower than HSE06's, which may itself be too narrow."], "on_the_method": {"known_error": "We have no test on crystals of molecules or on bands as narrow as its holes', whose masses depend strongly on the functional, and whose real carriers often hop as small polarons."}}, "run_times": {"this_property": ["r²SCAN+rVV10 single point with band energies, 5 runs (66 atoms, 24 k-points): from 13 s (bands at 50 k-points) to 90 s (bands at 320 k-points) on 16 vCPUs, summing to 4.3 min.", "BoltzTraP2, band interpolation and Boltzmann transport (66 atoms, 4 bands, 587 irreducible k-points): 4 s on 4 vCPUs (AMD EPYC).", "Together these used 69 vCPU-minutes."]}}